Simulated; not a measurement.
{"conductor": "W (bcc)", "boundary": "Σ9 (114)[1-10] symmetric tilt boundary", "disorientation_deg": 38.9, "guest": "C", "series": ["The resistance that guests add to the Σ9 (114)[1-10] symmetric tilt boundary of W (bcc)", "The resistance that C adds to conductors' grain boundaries"], "method": "Landauer transmission at zero bias between two semi-infinite perfect crystals, from plane-wave PAW DFT in our DFT code, in r²SCAN, PBEsol, LAK (the meta-GGA of Lebeda, Aschebrock and Kümmel) and PBEsol+SOC (with spin–orbit coupling), all on one structure. The junction's potential comes from a slab of 66 atoms, with about 15 Å or more of each crystal, k-points that span 38 Å or more, a Gaussian smearing of 0.1 eV and no search for lower electronic states. Each crystal's potential comes from a bulk run of its own. The plane waves fade out smoothly around 390 eV in r²SCAN, 390 eV in PBEsol, 570 eV in LAK and 390 eV in PBEsol+SOC. The conductance per area, G, is averaged over the electrons' energies at 300 K, with the atoms at rest, and is summed over 1,657 inequivalent k-points in r²SCAN, which the program refined. With G₁ and G₂ the perfect crystals' ballistic conductances, the specific resistance is 1/G − (1/G₁ + 1/G₂)/2, a formula that takes the arriving electrons' directions to be randomised. 1 fΩ m² is 10⁻¹⁵ Ω m². Those sizes and methods are of the cell with 4.69 guests per nm². The clean boundary has the same cutoffs, in its own repeat.", "structure_found_by": "The clean boundary is flat, ordered and at 0 K. 4,197 trials on interatomic potentials, ranked by the learned potential PET-MAD, proposed its forms. r²SCAN relaxed the best in a periodic bicrystal, whose boundaries are about 13 Å apart, and this is the lowest that ended soundly, or the simplest that ties with it. It was then set between two perfect crystals at r²SCAN's lattice, which were held at the offset of that bicrystal's grains, and r²SCAN relaxed the 19 Å between them again, in a slab with about 7 Å or more of each. At 1.17 guests per nm², a learned potential proposed the guest's sites, r²SCAN relaxed 7 of them, and the lowest sound one was taken. Each denser cell starts from that site in a smaller repeat, with no new search, so it needn't be the lowest form at its coverage, and whether it would form wasn't calculated. Every cell was relaxed as a bicrystal with guests at one of its two boundaries, whose grains could part and slide, and then between perfect crystals as the clean one was. The guests are an ordered array, and not a random one. The dilute guest had no moment over 0.1 μB, so no cell has spin.", "tests": "On 15 ordered grain boundaries in 11 conductors, 25 Å of each crystal in the slab changed the resistance by at most 0.5%. Relaxing a region about 10 Å thicker around each of those boundaries changed its resistance by at most 2%. As a second code, SIESTA with TBtrans repeated 200 of our smaller ordered boundaries in PBEsol, on the same structures and by the same formula. Of those, 95 had a guest, and 183 were drawn at random. It gave no result on 2 more. Our DFT code's whole resistance differed from SIESTA's by a median 1.3%, and by at most 20%. In seven null tests, in which the guest was the host's own atom in a shaken supercell, the resistance came within 1.5% of the clean boundary's, and our margin for a real change is twice that. Without the refined run, what the guests add in the main method moved by a median 0.2% of the clean boundary's resistance, and by at most 3%, in 51 cells of 19 cases. A null test at copper's coherent twin was then 3.6% off, so without that run the margin is 7% at a boundary that reflects under a tenth.", "lab_check": "We found no usable measurement of what a known amount of an impurity adds to a boundary's resistance. On elemental metals' clean boundaries this method missed its lab check, as in earlier studies, since real polycrystals resisted up to several times as much.", "the_dilute_site": {"about": "In r²SCAN, PBEsol and RPBE, on r²SCAN's structures, scaled to each method's lattice, at a fixed length and at 0 K. A negative energy favours the boundary over the guest's lowest site in the bulk. In 20 tests, twice the area moved such an energy by about 0.04 eV on average (3 to 6% of the mean size), and by 0.2 eV at most. The lab check above isn't of these energies.", "sort": "an added atom", "distance_from_the_boundary's_plane_A": 0.08, "segregation_energy_eV": {"r²SCAN": -3.21, "PBEsol": -3.19, "RPBE": -2.9}}, "by_coverage": [{"guests_per_nm2": 1.17, "guests'_spacing_along_their_rows_and_between_those_A": [9.0, 9.5], "doubts": ["Some of these results are doubtful; see the notes after them."], "results": {"r²SCAN": {"specific_resistance_fOhm_m2": 1.32, "conductance_per_fOhm_m2": 0.4048, "perfect_crystal's_ballistic_conductance_per_fOhm_m2": 0.87, "percent_of_channels_reflected": 53.4, "program's_estimate_of_the_k_sum's_error_in_the_conductance_percent": 0.8}, "PBEsol": {"specific_resistance_fOhm_m2": 1.2, "conductance_per_fOhm_m2": 0.4441, "perfect_crystal's_ballistic_conductance_per_fOhm_m2": 0.953, "percent_of_channels_reflected": 53.4, "program's_estimate_of_the_k_sum's_error_in_the_conductance_percent": 0.9}, "LAK": {"specific_resistance_fOhm_m2": 1.57, "conductance_per_fOhm_m2": 0.3482, "perfect_crystal's_ballistic_conductance_per_fOhm_m2": 0.766, "percent_of_channels_reflected": 54.6, "program's_estimate_of_the_k_sum's_error_in_the_conductance_percent": 0.9}, "PBEsol+SOC": {"specific_resistance_fOhm_m2": 1.57, "conductance_per_fOhm_m2": 0.3558, "perfect_crystal's_ballistic_conductance_per_fOhm_m2": 0.807, "percent_of_channels_reflected": 55.9, "program's_estimate_of_the_k_sum's_error_in_the_conductance_percent": 0.9}}, "clean_boundary's_specific_resistance_fOhm_m2": {"r²SCAN": 1.32, "PBEsol": 1.22, "LAK": 1.54, "PBEsol+SOC": 1.6}, "added_resistance_fOhm_m2": {"r²SCAN": 0.0, "PBEsol": -0.02, "LAK": 0.02, "PBEsol+SOC": -0.03}, "added_as_percent_of_the_clean": {"r²SCAN": 0, "PBEsol": -2, "LAK": 1, "PBEsol+SOC": -2}, "agreement": "The change is within our margin of 3% in every method.", "in_r²SCAN": {"guest's_neighbours_within_1.25_times_its_shortest_bonds_A": {"W": [2.19, 2.19, 2.24, 2.25, 2.25, 2.31, 2.33]}, "widening_over_the_clean_boundary_A": 0.03, "grains'_slide_from_the_start_A": 0.03, "largest_change_in_a_distance_under_3.5_A_from_the_start_A": 0.05, "guest's_Bader_charge_e": -1.65}, "notes_on_the_results": {"doubts": ["In r²SCAN and PBEsol and LAK and PBEsol+SOC this cell or the clean one lacks the second, refined self-consistent run, so their difference is less sure.", "In the transmission's longer slab r²SCAN leaves a force of 0.12 eV/Å on a relaxed atom."]}}, {"guests_per_nm2": 2.35, "guests'_spacing_along_their_rows_and_between_those_A": [5.3, 8.1], "doubts": ["Some of these results are doubtful; see the notes after them."], "results": {"r²SCAN": {"specific_resistance_fOhm_m2": 1.43, "conductance_per_fOhm_m2": 0.3883, "perfect_crystal's_ballistic_conductance_per_fOhm_m2": 0.87, "percent_of_channels_reflected": 55.3, "program's_estimate_of_the_k_sum's_error_in_the_conductance_percent": 0.7}, "PBEsol": {"specific_resistance_fOhm_m2": 1.32, "conductance_per_fOhm_m2": 0.422, "perfect_crystal's_ballistic_conductance_per_fOhm_m2": 0.952, "percent_of_channels_reflected": 55.7, "program's_estimate_of_the_k_sum's_error_in_the_conductance_percent": 0.7}, "LAK": {"specific_resistance_fOhm_m2": 1.63, "conductance_per_fOhm_m2": 0.3413, "perfect_crystal's_ballistic_conductance_per_fOhm_m2": 0.766, "percent_of_channels_reflected": 55.5, "program's_estimate_of_the_k_sum's_error_in_the_conductance_percent": 0.7}, "PBEsol+SOC": {"specific_resistance_fOhm_m2": 1.6, "conductance_per_fOhm_m2": 0.3527, "perfect_crystal's_ballistic_conductance_per_fOhm_m2": 0.807, "percent_of_channels_reflected": 56.3, "program's_estimate_of_the_k_sum's_error_in_the_conductance_percent": 0.8}}, "clean_boundary's_specific_resistance_fOhm_m2": {"r²SCAN": 1.32, "PBEsol": 1.22, "LAK": 1.54, "PBEsol+SOC": 1.6}, "added_resistance_fOhm_m2": {"r²SCAN": 0.1, "PBEsol": 0.09, "LAK": 0.08, "PBEsol+SOC": 0.0}, "added_as_percent_of_the_clean": {"r²SCAN": 8, "PBEsol": 8, "LAK": 5, "PBEsol+SOC": 0}, "agreement": "The change is within our margin of 3% in some of the methods.", "in_r²SCAN": {"guest's_neighbours_within_1.25_times_its_shortest_bonds_A": {"W": [2.19, 2.22, 2.22, 2.26, 2.26, 2.3, 2.3]}, "widening_over_the_clean_boundary_A": 0.05, "grains'_slide_from_the_start_A": 0.07, "largest_change_in_a_distance_under_3.5_A_from_the_start_A": 0.15, "guest's_Bader_charge_e": -1.64}, "notes_on_the_results": {"doubts": ["The methods differ by more than twofold on what the guest adds, so its size is unsettled.", "In r²SCAN and PBEsol and LAK and PBEsol+SOC this cell or the clean one lacks the second, refined self-consistent run, so their difference is less sure.", "In the transmission's longer slab r²SCAN leaves a force of 0.11 eV/Å on a relaxed atom."]}}, {"guests_per_nm2": 4.69, "guests'_spacing_along_their_rows_and_between_those_A": [4.5, 4.8], "doubts": ["Some of these results are doubtful; see the notes after them."], "results": {"r²SCAN": {"specific_resistance_fOhm_m2": 1.6, "conductance_per_fOhm_m2": 0.3632, "perfect_crystal's_ballistic_conductance_per_fOhm_m2": 0.868, "percent_of_channels_reflected": 58.1, "program's_estimate_of_the_k_sum's_error_in_the_conductance_percent": 0.7}, "PBEsol": {"specific_resistance_fOhm_m2": 1.51, "conductance_per_fOhm_m2": 0.3901, "perfect_crystal's_ballistic_conductance_per_fOhm_m2": 0.949, "percent_of_channels_reflected": 58.9, "program's_estimate_of_the_k_sum's_error_in_the_conductance_percent": 0.7}, "LAK": {"specific_resistance_fOhm_m2": 1.72, "conductance_per_fOhm_m2": 0.3299, "perfect_crystal's_ballistic_conductance_per_fOhm_m2": 0.764, "percent_of_channels_reflected": 56.8, "program's_estimate_of_the_k_sum's_error_in_the_conductance_percent": 0.6}, "PBEsol+SOC": {"specific_resistance_fOhm_m2": 1.64, "conductance_per_fOhm_m2": 0.3468, "perfect_crystal's_ballistic_conductance_per_fOhm_m2": 0.807, "percent_of_channels_reflected": 57.0, "program's_estimate_of_the_k_sum's_error_in_the_conductance_percent": 0.7}}, "clean_boundary's_specific_resistance_fOhm_m2": {"r²SCAN": 1.32, "PBEsol": 1.22, "LAK": 1.54, "PBEsol+SOC": 1.6}, "added_resistance_fOhm_m2": {"r²SCAN": 0.28, "PBEsol": 0.28, "LAK": 0.18, "PBEsol+SOC": 0.05}, "added_as_percent_of_the_clean": {"r²SCAN": 21, "PBEsol": 23, "LAK": 12, "PBEsol+SOC": 3}, "agreement": "The change is within our margin of 3% in some of the methods.", "in_r²SCAN": {"guest's_neighbours_within_1.25_times_its_shortest_bonds_A": {"W": [2.19, 2.25, 2.25, 2.27, 2.27, 2.28, 2.28]}, "widening_over_the_clean_boundary_A": 0.08, "grains'_slide_from_the_start_A": 0.09, "largest_change_in_a_distance_under_3.5_A_from_the_start_A": 0.18, "guest's_Bader_charge_e": -1.65}, "notes_on_the_results": {"doubts": ["The methods differ by more than twofold on what the guest adds, so its size is unsettled.", "In r²SCAN and PBEsol and LAK and PBEsol+SOC this cell or the clean one lacks the second, refined self-consistent run, so their difference is less sure.", "In the transmission's longer slab r²SCAN leaves a force of 0.11 eV/Å on a relaxed atom."]}}], "the_boundary": {"about": "In r²SCAN, for the clean boundary in the periodic bicrystal. A bond joins atoms within 3.83 Å. An atom is disturbed if its neighbours lie, as a root mean square, over a tenth of the shortest bond from their places in either grain.", "lattice_constants_A": [3.169, 3.169, 3.169], "energy_J_m2": 2.654, "excess_volume_A3_per_A2": 0.35, "repeat's_area_A2": 21.3, "the_boundary's_plane_is": "no mirror or glide plane", "disturbed_atoms_per_nm2": 28.2, "net_bonds_missing_per_nm2": 14.1, "shortest_distances_A": {"bicrystal": {"W–W": 2.59}, "bulk": {"W–W": 2.74}}}, "structure_at_4.69_guests_per_nm2": {"guest's_place_among_the_atoms_between_counted_from_0": 13, "repeat_in_the_plane_A": [[4.4816, 0.0, 0.0], [-2.2408, 4.7535, 0.0]], "lower_crystal": {"fills_the_heights_below_A": 3.238, "vectors_A": [[-4.4816, 0.0, 0.0], [-2.2408, -4.7535, 0.0], [2.2408, 2.1127, 0.7469]], "atoms_A": [["W", 1.12, 2.422, 6.6]]}, "atoms_between_A": [["W", 1.12, 3.477, 3.609], ["W", 1.12, 0.836, 4.354], ["W", -1.121, 2.95, 5.104], ["W", 3.361, 0.312, 5.85], ["W", 1.12, 2.425, 6.608], ["W", -1.121, 4.541, 7.344], ["W", 3.36, 1.904, 8.089], ["W", 1.12, 4.01, 8.835], ["W", 1.12, 1.356, 9.591], ["W", -1.121, 3.501, 10.341], ["W", 3.361, 0.817, 11.017], ["W", 1.12, 2.997, 11.805], ["W", 1.12, 0.231, 13.167], ["C", 3.361, 0.059, 13.163], ["W", 3.36, 2.252, 13.165], ["W", 1.12, 2.999, 14.524], ["W", 3.361, 0.817, 15.313], ["W", -1.121, 3.503, 15.992], ["W", 1.12, 1.357, 16.735], ["W", 1.12, 4.014, 17.496], ["W", 3.361, 1.907, 18.239], ["W", -1.121, 4.546, 18.988], ["W", 1.12, 2.428, 19.718], ["W", 3.36, 0.315, 20.482], ["W", -1.121, 2.954, 21.225], ["W", 1.12, 0.842, 21.977]], "upper_crystal": {"fills_the_heights_above_A": 22.342, "vectors_A": [[4.4816, 0.0, 0.0], [2.2408, 4.7535, 0.0], [-2.2408, -2.1127, 0.7469]], "atoms_A": [["W", 1.12, 2.427, 19.728]]}}, "run_times": ["r²SCAN relaxation between two leads, in our DFT code, 2 runs (43 to 44 atoms): 42 to 143 s each on 16 vCPUs (AMD EPYC, AMD EPYC 9755).", "r²SCAN relaxation of a bicrystal and its third vector, in our DFT code, 2 runs (136 to 137 atoms): 104 to 273 s each on 32 vCPUs (Intel Xeon).", "r²SCAN relaxation between two leads, in our DFT code, 2 runs (87 to 173 atoms): 397 to 501 s each on 32 vCPUs (Intel Xeon).", "r²SCAN transmission in our DFT code, 2 runs (131 to 261 atoms): 168 to 332 s each on one H100.", "PBEsol transmission in our DFT code, 2 runs (131 to 261 atoms): 160 to 302 s each on one H100.", "LAK transmission in our DFT code, 2 runs (131 to 261 atoms): 219 to 434 s each on one H100.", "PBEsol+SOC transmission in our DFT code, 4 runs (65 to 261 atoms): 164 to 3,613 s each on one H100.", "r²SCAN transmission in our DFT code, 2 runs (65 to 66 atoms): 1,070 to 2,144 s each on 16 vCPUs (Intel Xeon, Intel Xeon 6975P-C).", "PBEsol transmission in our DFT code, 2 runs (65 to 66 atoms): 946 to 2,006 s each on 16 vCPUs (Intel Xeon 6975P-C).", "LAK transmission in our DFT code, 2 runs (65 to 66 atoms): 1,967 to 4,026 s each on 16 vCPUs (Intel Xeon).", "r²SCAN relaxation of a bicrystal and its third vector, in our DFT code, 4 runs (34 to 69 atoms): 67 to 352 s each on 16 vCPUs (Intel Xeon, Intel Xeon 6975P-C)."]}